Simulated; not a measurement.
{"formula": "SrGa2PaI8", "space_group": "P2/m", "property": "orbital make-up of the electronic states", "method": {"name": "r²SCAN+rVV10, with Löwdin's projections of the states", "program": "our DFT code", "known_error": "In our tests on 61 crystals, our DFT code and VASP agreed within 0.05 eV on a centre and 1 point on a share nine times in ten, but another choice of orbitals often changes a share by 10 to 60% of itself, and typically moves a centre by 0.1 eV, or by 0.3 for an early metal's d and 0.7 for a metal's p."}, "notes": ["Our DFT code projects the states on free atoms' orbitals, made orthogonal by Löwdin's method, and our own script averages over energy, so counts and shares are approximate.", "A shell's centre is the mean energy of the middle 80% of its filled states, over all its element's atoms, and its marks are the means around their 10% and 90% points. Its count includes its share of the bonds, so a formally empty shell has one too.", "Energies are from the valence-band top, and states are counted down to −12 eV, or −17 for Ga 4s, Ga 4p, Pa 6d and I 5p. A shell may have gaps between its marks, so its centre is a mean and needn't be a level. Weight in a distant band can pull a mark far out, and the centre too.", "In reality the 5f states of Pa are much changed by spin–orbit coupling and by correlation, which are left out, so their figures are only a rough guide.", "The shares of the highest filled and the lowest empty state are means over any states that are degenerate with them. Those within 0.3 eV can differ, since a flatter band nearby can outweigh that state.", "The rest of the states lies in shells that aren't named, such as most elements' outer s, or in no orbital, as between the atoms. Most metals' empty p shells aren't projected on, so their neighbours' counts and shares take in part of that weight.", "The empty d shell of Sr is projected on for the shares, and not for the counts.", "The d shells of Sr and Pa are wide enough to take in part of the neighbours' states, so their weight in the filled states can be too high.", "These states are calculated without spin–orbit coupling, which would split I 5p.", "The remaining notes are on the crystal's structure and ground state.", "Few compounds of Pa have been made, so a missing competing phase is likelier than usual.", "A partly filled 5f shell has several states in r²SCAN, and a calculation can end in one that is up to 0.1 eV per atom above the lowest, with another gap and another ranking of the magnetic orders.", "r²SCAN puts the filled 5f levels of protactinium too high and the empty ones too low, so the real gap may be much wider than r²SCAN's, as it was by 1.5 to 2 eV in our tests of three dioxides.", "With spin–orbit coupling a gap in r²SCAN+rVV10 is usually too narrow, so it needn't be nearer the real one than the gap without.", "r²SCAN+rVV10 can choose the wrong magnetic order, or give one to a crystal that really has none."], "caution": "The crystal's structure or ground state is in some doubt; see the notes after the results.", "values": {"filled_shells": {"Ga 4s": {"electrons_per_atom": 1.9, "centre_eV": -3.83, "lower_mark_eV": -5.5, "upper_mark_eV": -0.6}, "Ga 4p": {"electrons_per_atom": 1.1, "centre_eV": null, "lower_mark_eV": null, "upper_mark_eV": -1.9}, "Pa 6d": {"electrons_per_atom": 2.4, "centre_eV": null, "lower_mark_eV": null, "upper_mark_eV": -2.2}, "Pa 5f": {"electrons_per_atom": 1.8, "centre_eV": -0.84, "lower_mark_eV": -2.6, "upper_mark_eV": 0.0}, "I 5p": {"electrons_per_atom": 5.3, "centre_eV": -2.56, "lower_mark_eV": -3.9, "upper_mark_eV": -1.4}}, "shares_within_0.3_eV_of_the_valence_band_top_percent": {"Pa 5f": 99}, "shares_within_0.3_eV_of_the_conduction_band_bottom_percent": {"Pa 5f": 85, "I 5p": 10, "Ga 4p": 1, "Sr 4d": 1, "the rest": 2}, "shares_of_the_highest_filled_state_percent": {"Pa 5f": 99, "I 5p": 1}, "shares_of_the_lowest_empty_state_percent": {"Pa 5f": 88, "Ga 4p": 5, "I 5p": 4, "Sr 4d": 1, "the rest": 2}, "other_spins_edge_below_the_valence_band_top_eV": 0.35, "other_spins_edge_above_the_conduction_band_bottom_eV": 0.53, "top_and_bottom_have_opposite_spins": false}, "structure": {"cell": {"a": 7.214, "b": 9.284, "c": 7.724, "beta": 91.23}, "sites": [["Sr", "1a", 0, 0, 0], ["Ga", "2l", 0.5, 0.2387, 0.5], ["Pa", "1b", 0, 0.5, 0], ["I", "2m", 0.2536, 0, 0.3495], ["I", "2n", 0.2265, 0.5, 0.3282], ["I", "4o", 0.2521, 0.2666, 0.8517]], "relaxed_in": "r²SCAN+rVV10", "starting_structure": "a calculated one from the Alexandria database"}, "ground_state": {"method": "r²SCAN+rVV10", "program": "our DFT code", "energy_above_hull_meV_per_atom": 74, "magnetic_order": "ferromagnetic", "kind_of_order_is_decided_in_this_method": false}, "notes_on_the_results": {"notes": ["Part of Ga 4p lies far down, among the s bands, which pull its lower mark down to −12.6 eV, and can pull its centre too, which comes out at −4.40 eV, so neither is given as a value.", "Part of Pa 6d lies far down, among the s bands, which pull its lower mark down to −12.8 eV, and can pull its centre too, which comes out at −4.28 eV, so neither is given as a value.", "The remaining notes are on the crystal's structure and ground state.", "The ground state's moments on protactinium are the spins alone, without the orbital moments that spin–orbit coupling brings. The real moments on protactinium, and their order, may be quite different, or they may vanish.", "The magnetic order is undecided, since the lowest states are too close to rank with confidence. The spins lie 7.2 Å or more apart and hardly couple, so they would be paramagnetic at all but the lowest temperatures.", "The gap depends on the order: in r²SCAN+rVV10 and on the same k-points, another state, with opposed spins and no net moment, has a gap that is 0.07 eV wider."]}, "run_times": {"this_property": ["Our DFT code, r²SCAN+rVV10 single point with density of states, 4 runs (12 atoms, 336-point k-mesh for the density of states, spin-polarised): from 2.7 min (48 k-points) to 4.1 min (100 k-points) on 16 vCPUs (Intel Xeon), summing to 14 min.", "Of these, the runs added for the analysis of the shells (methods run: r²SCAN+rVV10) used 1.9 vCPU-hours.", "Of these, the runs added for the analysis of the band edges (methods run: r²SCAN+rVV10) used 1.7 vCPU-hours.", "A calculation may also rest on runs that weren't added for it."]}}